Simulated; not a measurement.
{"property": "adsorption energy", "adsorbate": "XeF2", "adsorbate_name": "xenon difluoride", "adsorbate_formula": "F2Xe", "surface": "TiN(111), with a full layer of O in the places of the next N", "series": ["Adsorption of fluorinating gases on TiN(111), with a full layer of O in the places of the next N, changing the gas", "Adsorption of XeF2 on TiN(111), changing how the surface is ended"], "definition": "The energy of the slab with one adsorbate, less those of the relaxed clean slab and the free adsorbate, so that a negative one means binding. It has no zero-point, thermal or spin–orbit term.", "method": "Plane-wave PAW DFT, with a dipole correction and Gaussian smearing of 0.2 eV, extrapolated to none. r²SCAN+rVV10 relaxed the slabs at a cutoff of 570 eV with a shifted 2×2 mesh, and their energies are single points with a shifted 3×3 mesh. rev-vdW-DF2 and vdW-DF2 each relaxed the lowest structure and its references again, with no search of its own (so a looser form may be lower in it) and with the slab scaled to its own lattice, at 510 eV (570 for vdW-DF2). The free adsorbate is in a box, at Γ with 0.01 eV of smearing. The DFT code's cutoffs are the middle of a smooth edge, and its single points have its search for lower electronic states. The slab's runs have no spin.", "slab": "The slab was cut from the bulk crystal, with 7 atomic layers, of which 4 are Ti. The lowest 3 are held at the bulk's places. A held layer of O covers its back. Its cell has 48 Ti, 36 N and 24 O, and one adsorbate on one side, which is 1.08 per nm².", "search": "The learned potential PET-MAD with D3 and another learned potential proposed poses from 208 starts and 24 further moves. DFT took a few steps in 13 trials, and went on to relax 5. The search was for the whole molecule, and didn't look for its reactions, whose products may lie much lower. Starts were put in contact, so a barrier may lie between the gas and a structure here.", "known_errors": "This sort of face wasn't checked against measurements. On others r²SCAN+rVV10 mostly bound small adsorbates too strongly, with mean errors of 23% for atoms, radicals and CO on bare metals, 31% for other molecules there and 41% on bare conducting compounds. Against the RPA on its own structures, on Cu, Ru, Mo and TiN, r²SCAN+rVV10 bound molecules more strongly by 0.42 eV on average (44%, in 38 cases), and atoms and radicals by 0.45 eV (12%, in 17). rev-vdW-DF2 did so by 21% and 13%. In 70 random cases, two searches that were at least as thorough as this one differed by over 0.05 eV in five (by up to 1.2 eV, or about 50%), and in a sixth only one of them found a minimum with the molecule whole. So a lower structure is missed in a few per cent or more. In 25 cases, 1.3 to 2 times the area moved the energy by 0.02 eV on average (1%), and 0.19 at most. On ten metallic faces two more held layers moved CO's and O's energies by 0.06 eV on average (2%), and by 0.13 at most.", "notes": ["The full, ordered layer is an idealised ending."], "adsorption_energy_eV": {"r²SCAN+rVV10": -0.31, "rev-vdW-DF2": -0.23, "vdW-DF2": null}, "why_null": {"vdW-DF2": "It didn't keep this form in that functional. It is split into Xe (with no bond to the surface) and 2 × F (bonded to the surface's Ti). Within the adsorbate 2 Xe–F bonds opened. Within the slab 6 Ti–N bonds opened."}, "agreement": "The 2 functionals agree on the sign. They span 0.08 eV, or 26% of r²SCAN+rVV10's value.", "lower_product_from_another_start": {"about": "So in r²SCAN+rVV10 the whole adsorbate is at best metastable. The barrier to this wasn't calculated and may be high, and other products may lie lower.", "binding": "It is split into Xe (with no bond to the surface) and 2 × F (bonded to the surface's Ti). Within the adsorbate 2 Xe–F bonds opened. Within the slab 6 Ti–N bonds opened.", "energy_from_the_same_zero_eV": {"r²SCAN+rVV10": -7.16, "rev-vdW-DF2": -6.49, "vdW-DF2": -8.13}}, "in_r²SCAN+rVV10": {"geometry": {"about": "A bond here is a distance within 0.4 Å of the sum of two covalent radii, or 0.3 Å with H.", "binding": "No atom of it is within bonding distance of the surface, and it has no ordinary hydrogen bond.", "pair_that_comes_nearest_to_a_bond_ang": {"adsorbate F to surface Ti": 3.28}, "height_of_its_lowest_F_over_the_outermost_O_ang": 2.41, "its_most_changed_bonds_free_and_adsorbed_ang": {"Xe–F": [[1.993, 2.001], [1.993, 1.992]]}, "largest_move_in_the_slab_but_for_H_ang": {"Ti": 0.05}, "shortest_distance_to_its_periodic_images_ang": 6.61}, "parts_of_the_energy_eV": {"straining_the_slab": 0.01, "straining_the_adsorbate": 0.0, "joining_the_two_in_those_shapes": -0.32}, "rVV10's_term_within_the_whole_eV": -0.21, "bader_charges_e": {"net_on_the_adsorbate's_atoms": 0.0}, "dipole_of_the_free_adsorbate_debye": 0.0, "work_function_clean_and_covered_eV": [5.64, 5.62], "d_band_centre_of_the_clean_site_from_the_fermi_level_eV": {"Ti": 0.69}, "vibrations": {"about": "Harmonic and unscaled. The slab is fixed. Modes against the surface are rough, and those under 100 cm⁻¹ aren't listed.", "free_per_cm": [549, 508, 209, 208], "adsorbed_per_cm": [539, 504, 215, 209], "change_of_zero_point_energy_on_adsorption_eV": 0.01}, "other_relaxed_structures": [{"binding": "No atom of it is within bonding distance of the surface, and it has no ordinary hydrogen bond.", "energy_from_the_same_zero_eV": -0.28}], "structure": {"about": "In Å, from the slab's nearest atom, with z along the outward normal.", "cell_ang": [[10.347, 0.0, 0.0], [-5.174, 8.961, 0.0], [0.0, 0.0, 30.0]], "adsorbate": ["Xe -3.53 0.01 2.98", "F -1.61 0.01 2.41", "F -5.44 0.01 3.53"], "nearest_atoms_of_the_slab": ["O 0.00 0.00 0.00", "O -2.61 1.49 0.01", "O -2.60 -1.49 0.01", "Ti -1.72 0.01 -0.86", "O -5.18 0.00 0.01", "O -0.01 2.99 0.01", "O -0.01 -2.99 0.01", "Ti -4.32 1.51 -0.95", "Ti -4.32 -1.49 -0.95", "Ti 0.86 -1.49 -0.92"]}}, "as_the_other_functionals_relaxed_it": {"rev-vdW-DF2": {"lattice_longer_by_percent": 0.1, "distance_from_its_Xe_to_Ti_ang": 4.33}}, "orbital_levels_from_the_vacuum_eV": {"about": "An empty level within 1.2 eV of the vacuum is left out.", "r²SCAN+rVV10": {"free_adsorbate": {"highest_filled": -8.55, "lowest_empty": -3.85}}}, "runs_below": "They are those on the slab with its adsorbate, and any that ran out of memory. The references' had like inputs, and are left out with their warnings. The first steps were stopped after six on purpose, which the DFT code can call a failure.", "run_times": ["relaxations with a learned potential, and not DFT (111 atoms): 28 s on one shared H100.", "search for poses with the learned potential PET-MAD-S 1.6.0 and D3 (111 atoms): 725 s on 16 vCPUs (AMD EPYC).", "r²SCAN+rVV10 first steps from several poses in the DFT code, 4 runs (111 atoms): 461 to 2,299 s each on 8 vCPUs (AMD EPYC, Intel Xeon).", "r²SCAN+rVV10 relaxation, 5 runs (111 atoms): 70 to 777 s each on 8 vCPUs (AMD EPYC, Intel Xeon).", "r²SCAN+rVV10 forces at displaced structures, for vibrations, in the DFT code (111 atoms): 3,399 s on 8 vCPUs (Intel Xeon).", "run in the DFT code that needed more memory, 2 runs: 558 to 709 s each on 8 vCPUs (AMD EPYC, Intel Xeon).", "r²SCAN+rVV10 single point (111 atoms): 428 s on 16 vCPUs (Intel Xeon).", "r²SCAN+rVV10 single point, 3 runs (111 atoms): 373 to 920 s each on 8 vCPUs (AMD EPYC, Intel Xeon).", "rev-vdW-DF2 relaxation, 2 runs (111 atoms): 234 to 237 s each on 8 vCPUs (AMD EPYC, Intel Xeon).", "rev-vdW-DF2 single point, 2 runs (111 atoms): 107 to 110 s each on 8 vCPUs (AMD EPYC).", "vdW-DF2 relaxation, 2 runs (111 atoms): 203 to 1,447 s each on 8 vCPUs (AMD EPYC).", "vdW-DF2 single point, 2 runs (111 atoms): 225 to 265 s each on 8 vCPUs (Intel Xeon)."]}